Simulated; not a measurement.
{"formula": "AgCuZnSiTe4", "space_group": "I-4", "property": "quasiparticle band gap", "method": {"name": "G₀W₀ from r²SCAN with the DFT code's correction for the incomplete basis, without phonons or spin–orbit coupling, but for the values that name the coupling", "program": "The DFT code, with the basis correction from", "known_error": "In our tests on 40 compounds of Cu, G₀W₀ from r²SCAN with the basis correction and the self-energy's diagonal alone missed 26 measured band gaps by 0.3 eV on average (by 14% in the median) and by 0.8 at worst, and was too wide in 6 and too narrow in 20. It lay from 0.19 eV below to 0.78 eV above the 14 measured optical gaps, which excitons can lower, and differed from them by 7% in the median. Spin–orbit coupling was included in those tests."}, "notes": ["For the gap with spin–orbit coupling, each band edge is moved as the coupling moves it in r²SCAN.", "The remaining notes are on the crystal's structure and ground state.", "The ground state's two gaps alone don't show whether spin–orbit coupling has inverted the bands."], "values": {"band_gap_eV": 1.07, "gap_type": "direct", "valence_top_at": "Γ", "conduction_bottom_at": "Γ", "least_direct_gap_eV": 1.07, "numerical_error_eV": 0.26, "quasiparticle_weight_at_valence_top": 0.73, "quasiparticle_weight_at_conduction_bottom": 0.75, "gap_between_the_same_states_in_r²SCAN_eV": 0.48, "gap_between_the_same_states_with_bare_exchange_eV": 6.6, "band_gap_with_spin_orbit_eV": 0.89, "least_direct_gap_with_spin_orbit_eV": 0.89}, "structure": {"cell": {"a": 6.038, "c": 12.176}, "sites": [["Ag", "2a", 0, 0, 0], ["Cu", "2b", 0, 0, 0.5], ["Zn", "2c", 0, 0.5, 0.25], ["Si", "2d", 0, 0.5, 0.75], ["Te", "8g", 0.228, 0.2461, 0.6266]], "relaxed_in": "r²SCAN+rVV10", "starting_structure": "a calculated one from the Open Quantum Materials Database"}, "ground_state": {"method": "r²SCAN+rVV10", "program": "dft", "energy_above_hull_meV_per_atom": 28, "band_gap_eV": 0.46, "band_gap_with_spin_orbit_eV": 0.29, "magnetic_order": "none"}, "notes_on_the_results": {"notes": ["G₀W₀ starts from r²SCAN without rVV10, whose gap on this structure is 0.48 eV.", "On 64 k-points, with the screening and the empty bands cut off at 100 eV, G₀W₀'s gap is an unconverged 0.82 eV between the final edge states. Extrapolating the mesh, from 32 and 64 points, changes that by +0.06 eV. The DFT code's own correction for the incomplete basis, taken from two further runs on that finer mesh, one without it and one with it and with the program's own choice of bands and screening cutoff, changes it by +0.20 eV. The numerical error is about ±0.26 eV, mostly from the basis. The basis's share of that error isn't measured for this crystal, but is taken as 40% of the correction, and at least 0.25 eV.", "The compact d levels of Ag, Cu and Zn converge very slowly with the basis in GW, so where they form a band edge, the gap rests on the DFT code's correction for that basis, and may be off by a few tenths of an eV. Its accuracy isn't established for Zn, where the error may be larger.", "With the coupling, r²SCAN's least direct gap is 0.31 eV. Its bands are taken not to be inverted, since the states on the gap's two sides don't exchange their weights on the elements.", "As is usual, this G₀W₀ takes only the self-energy's diagonal, and linearises the quasiparticle equation. The weights Z are from the runs without the basis correction.", "The DFT code gives the quasiparticle levels and their correction for the basis, and our own scripts extrapolate them in k-points and interpolate them onto a denser mesh of k-points."]}, "run_times": {"this_property": ["G₀W₀@r²SCAN quasiparticle energies with their ground state, 2 runs (8 atoms, 563 bands, 100 eV screening cutoff): 14 s (32 k-points) and 33 s (4×4×4 k-mesh) on 16 vCPUs (AMD EPYC).", "r²SCAN+rVV10 single point with band energies (8 atoms, 5×5×5 k-mesh, bands at 11 k-points): 10 s on 4 vCPUs (Intel Xeon 6975P-C).", "G₀W₀@r²SCAN quasiparticle energies without the basis correction, with their ground state (8 atoms, 4×4×4 k-mesh, 563 bands, 100 eV screening cutoff): 5.8 min on 4 vCPUs (Intel Xeon).", "G₀W₀@r²SCAN quasiparticle energies with the basis correction, with their ground state (8 atoms, 4×4×4 k-mesh, 348 bands, 100 eV screening cutoff): 5.4 min on 4 vCPUs (Intel Xeon).", "r²SCAN single point, 2 runs (8 atoms): 7 s (4×4×4 k-mesh) and 31 s (200 k-points) on 4 vCPUs (Intel Xeon).", "r²SCAN single point with band energies, 3 runs (8 atoms): from 6 s (5×5×5 k-mesh, bands at 3 k-points) to 46 s (5×5×5 k-mesh, bands at 97 k-points) on 4 vCPUs, summing to 61 s.", "r²SCAN+SOC single point with band energies, 2 runs (8 atoms, 75 k-points): 13 s (with a search for the band edges over many further k-points) and 21 s (bands at 8 k-points) on 16 vCPUs.", "Together these used 74 vCPU-minutes."]}}